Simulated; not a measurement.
{"formula": "YAu2", "space_group": "I4/mmm", "property": "orbital make-up of the electronic states", "method": {"name": "r²SCAN, with Löwdin's projections of the states", "program": "our DFT code", "known_error": "In our tests on 61 crystals, our DFT code and VASP agreed within 0.05 eV on a centre and 1 point on a share nine times in ten, but another choice of orbitals often changes a share by 10 to 60% of itself, and typically moves a centre by 0.1 eV, or by 0.3 for an early metal's d and 0.7 for a metal's p."}, "notes": ["Our DFT code projects the states on free atoms' orbitals, made orthogonal by Löwdin's method, and our own script averages over energy, so counts and shares are approximate.", "A shell's centre is the mean energy of the middle 80% of its filled states, over all its element's atoms, and its marks are the means around their 10% and 90% points. Its count includes its share of the bonds, so a formally empty shell has one too.", "Energies are from the Fermi level, and states are counted down to −12 eV, or −17 for Y 4d. A shell may have gaps between its marks, so its centre is a mean and needn't be a level. Weight in a distant band can pull a mark far out, and the centre too.", "Densities of states are of both spins, and are converged to about 5%, except beside narrow peaks and in dips. Those at the Fermi level are averaged over about 0.1 eV, so beside a steep edge they take in its tail.", "The d shell of Y is wide enough to take in part of the neighbours' states, so its weight in the filled states and at the Fermi level can be too high.", "These states are calculated without spin–orbit coupling, which would split Au 5d."], "caution": "Some of these results are doubtful; see the notes after them.", "structure": {"cell": {"a": 3.727, "c": 9.014}, "sites": [["Y", "2a", 0, 0, 0], ["Au", "4e", 0, 0, 0.3347]], "relaxed_in": "r²SCAN", "starting_structure": "a calculated one from the Materials Project"}, "values": {"filled_shells": {"Y 4d": {"electrons_per_atom": 2.2, "centre_eV": -3.02, "lower_mark_eV": -6.1, "upper_mark_eV": -0.4}, "Au 5d": {"electrons_per_atom": 9.6, "centre_eV": -4.85, "lower_mark_eV": -6.0, "upper_mark_eV": -3.6}}, "states_at_the_fermi_level_per_eV_per_atom": 0.35, "mean_states_per_eV_per_atom_in_ranges_from_the_fermi_level": {"−1.5 to 0 eV": 0.32, "−0.3 to 0 eV": 0.35, "0 to 0.3 eV": 0.35, "0 to 1.5 eV": 0.35}, "shares_at_the_fermi_level_percent": {"Y 4d": 52, "Au 5d": 6, "the rest": 42}, "states_at_the_fermi_level_per_eV_per_atom_of_its_element": {"Y 4d": 0.54, "Au 5d": 0.031}}, "ground_state": {"method": "r²SCAN", "program": "our DFT code", "energy_above_hull_meV_per_atom": 0, "magnetic_order": "none"}, "notes_on_the_results": {"notes": ["Within 1.5 eV of the Fermi level the density of states, per eV and atom and averaged over about 0.1 eV, is highest (0.84) at the upper end of that range. Within 1.5 eV of the Fermi level it is lowest (0.21) at −1.15 eV.", "The rest of the states lies in shells that aren't named, such as most elements' outer s, or in no orbital, as between the atoms. At the Fermi level it is so large that the named shells are a poor description. Most metals' empty p shells aren't projected on, so their neighbours' counts and shares take in part of that weight."]}, "run_times": {"this_property": ["Our DFT code, r²SCAN single point with density of states (3 atoms, 10×10×10 k-mesh, 19×19×19 k-mesh for the density of states): 12 s on 4 vCPUs (AMD EPYC)."]}}